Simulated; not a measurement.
{"formula": "Li3Sr2TaN4", "space_group": "Pnnm", "property": "large polarons", "method": {"name": "r²SCAN, by Fröhlich's model and Feynman's solution of it, from the band masses, the Born charges and the vibrations at Γ", "program": "dft", "known_error": "In our tests on six simple semiconductors and halides, the electrons' coupling lay within 20% of the value that follows from measurements in five (listed by Devreese, arXiv:cond-mat/0004497) and was half of it in CuCl (whose measured phonon we took from memory), and holes, edges of d or f bands and compounds of Pb, Bi or Po weren't tested."}, "notes": ["Spin–orbit coupling is left out. Where an edge is made of the levels of Ta, other than s levels, it can change that carrier's mass severalfold, and the other values change with the mass.", "Masses are in electron masses, at the polar phonons' energy from each band edge, and α is the Fröhlich coupling. The model leaves out short-range forces, which can trap a carrier whatever its α.", "Here k is in the reciprocal vectors of the cell that is given.", "The remaining notes are on the crystal's structure and ground state.", "The gap in r²SCAN is typically 20 to 30% too narrow, by our tests."], "structure": {"cell": {"a": 8.683, "b": 8.973, "c": 6.977}, "sites": [["Li", "4g", 0.2043, 0.422, 0], ["Li", "8h", 0.0205, 0.3661, 0.2388], ["Sr", "4e", 0, 0, 0.2607], ["Sr", "4g", 0.2403, 0.7525, 0], ["Ta", "4g", 0.2864, 0.1373, 0], ["N", "4g", 0.0754, 0.2217, 0], ["N", "4g", 0.4534, 0.2827, 0], ["N", "8h", 0.1975, 0.5193, 0.2653]], "relaxed_in": "r²SCAN", "starting_structure": "a calculated one from the Materials Project"}, "values": {"electron_frohlich_coupling": 2.23, "electron_polaron_binding_meV": 107, "electron_polaron_mass_m_e": 1.3, "hole_frohlich_coupling": null, "hole_polaron_binding_meV": null, "hole_polaron_mass_m_e": null, "mean_longitudinal_polar_phonon_meV": 46}, "ground_state": {"method": "r²SCAN", "program": "dft", "energy_above_hull_meV_per_atom": 0, "magnetic_order": "none"}, "notes_on_the_results": {"notes": ["ε∞ is 5.04 and ε₀ is 16.0, and 1/ε∞ − 1/ε₀, as a mean over directions, is 0.135. The longitudinal polar modes that screen most lie between 17 and 94 meV. One mean stands for them only roughly.", "Electrons, at a point near k = (0.37, 0, 0): the conductivity mass is 0.85, and α uses ⟨√m⟩² = 0.81. Summed over the polar modes, α is 2.23, and with a mean phonon of 47 meV the length √(ħ/2mω) is 10.0 Å. The polaron is bound by 107 meV, and its mass is 1.3.", "Holes, at a point near k = (0.35, 0, 0): the conductivity mass is 1.7, and α uses ⟨√m⟩² = 2.0, over 2 bands. Summed over the polar modes, α is 3.44, and with a mean phonon of 48 meV the length √(ħ/2mω) is 6.2 Å. The polaron is bound by 172 meV, and its mass is 5.4. With the band's anisotropy, the coupling adds to the polaron's mass, to first order, as α = 4.99 would in a round band. The bands' mixing, which is left out, would make the polaron heavier. By direction and band, the masses run from about 0.67 to 18 or more, so one mass stands for them only roughly. The band is no ellipsoid, and by a rough estimate its warping could change the polaron's mass by over a fifth. None of these numbers for the holes counts as a value, since in r²SCAN another valley, or a flat stretch of the band, lies within 0.05 eV of their edge, and the model leaves that out.", "Each band within 0.12 eV of an edge is calculated out to 0.4 Å⁻¹ from it, and interpolated smoothly between the calculated directions. The conductivity mass is from the carriers' mean squared speed in those bands, by Boltzmann's weights. Their kT is set to two fifths of the phonons' energy, so that a parabolic band's current would be carried at that energy.", "For the coupling and the range of masses, a band is taken as a parabola in each direction, which understates α and the polaron's mass where it flattens further out. Where it doesn't reach the phonons' energy, the parabola is fitted where it comes nearest to that, and is rough. In the coupling, a split-off band counts by its Boltzmann factor at 300 K, or is left out if it's over 0.04 eV away and flat in some direction. A polaron's mass is the conductivity mass times the factor that Feynman's whole solution gives for the ellipsoid that best fits its band."]}, "run_times": {"this_property": ["r²SCAN DFPT Γ-point phonons, permittivity and Born charges with their ground state (40 atoms, 36 k-points, further k-points of its own for the field's response): 3.5 min on 16 vCPUs (Intel Xeon).", "r²SCAN single point with band energies, 2 runs (40 atoms, 16 k-points, bands at 98 k-points): 56 s each on 16 vCPUs (Intel Xeon).", "Together these used 86 vCPU-minutes."]}}